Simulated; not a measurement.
{"formula": "BiCoS", "space_group": "P2_13", "property": "Bader charges", "method": {"name": "r²SCAN, with Bader's analysis of the density", "program": "our DFT code", "known_error": "In our tests on over 100 crystals, our DFT code's and VASP's mean charges of an element differed by 0.01 e in the median, and by about 0.3 e at most, in perchlorates, where our DFT code's match a calculation with all the electrons."}, "notes": ["A Bader charge is not an oxidation state: in a salt it's usually smaller, and in an alloy it also counts how the atoms share the space.", "Our own script averages the atoms' charges, and gives any maximum of the density on a bond between two like atoms of a non-metal or metalloid to those atoms.", "The values leave out spin–orbit coupling.", "The remaining notes are on the crystal's structure and ground state.", "Without spin–orbit coupling, the gap in r²SCAN of a compound of Pb, Bi or Po can be far wider than the real one, as it is in PbTe and Bi₂Te₃.", "With spin–orbit coupling a gap in r²SCAN is usually too narrow, so it needn't be nearer the real one than the gap without."], "caution": "The crystal's structure or ground state is in some doubt; see the notes after the results.", "structure": {"cell": {"a": 5.957}, "sites": [["Bi", "4a", 0.3659, 0.3659, 0.3659], ["Co", "4a", 0.0267, 0.0267, 0.0267], ["S", "4a", 0.6227, 0.6227, 0.6227]], "relaxed_in": "r²SCAN", "starting_structure": "a calculated one from the Alexandria database"}, "values": {"mean_charges_e": {"Bi": 0.57, "Co": 0.26, "S": -0.83}, "mean_basin_volumes_Å3": {"Bi": 22.1, "Co": 11.8, "S": 19.0}}, "ground_state": {"method": "r²SCAN", "program": "our DFT code", "energy_above_hull_meV_per_atom": 157, "magnetic_order": "none"}, "notes_on_the_results": {"notes": ["The remaining notes are on the crystal's structure and ground state.", "Another structure of this formula, one built by analogy with a form of CoSbS, in space group Pbca, lies 16 meV per atom below the crystal."]}, "run_times": {"this_property": ["Our DFT code, r²SCAN single point with Bader charges (12 atoms, 250 k-points): 32 s on 4 vCPUs (Intel Xeon)."]}}